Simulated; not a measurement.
{"formula": "Ba2AgO2F", "space_group": "R-3m", "property": "Bader charges", "method": {"name": "r²SCAN, with Bader's analysis of the density", "program": "our DFT code", "known_error": "In our tests on over 100 crystals, our DFT code's and VASP's mean charges of an element differed by 0.01 e in the median, and by about 0.3 e at most, in perchlorates, where our DFT code's match a calculation with all the electrons."}, "notes": ["A Bader charge is not an oxidation state: in a salt it's usually smaller, and in an alloy it also counts how the atoms share the space.", "Our own script averages the atoms' charges, and gives any maximum of the density on a bond between two like atoms of a non-metal or metalloid to those atoms.", "The remaining notes are on the crystal's structure and ground state.", "r²SCAN puts Cu's and Ag's filled d levels too high, so such a compound's gap is typically 0.8 to 1.5 eV too narrow, and can close."], "values": {"mean_charges_e": {"Ag": 0.36, "Ba": 1.56, "O": -1.3, "F": -0.88}, "mean_basin_volumes_Å3": {"Ag": 31.6, "Ba": 26.5, "O": 17.0, "F": 16.8}}, "structure": {"cell": {"a": 4.186, "c": 26.774}, "sites": [["Ag", "3a", 0, 0, 0], ["Ba", "6c", 0, 0, 0.2297], ["O", "6c", 0, 0, 0.0757], ["F", "3b", 0, 0, 0.5]], "relaxed_in": "r²SCAN", "starting_structure": "a calculated one from the Alexandria database"}, "ground_state": {"method": "r²SCAN", "program": "our DFT code", "energy_above_hull_meV_per_atom": 50, "magnetic_order": "none"}, "run_times": {"this_property": ["Our DFT code, r²SCAN single point with Bader charges (6 atoms, 338 k-points): 8 s on 4 vCPUs (AMD EPYC)."]}}